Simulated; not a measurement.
{"formula": "Cd3P2", "space_group": "P4_2/nmc", "property": "the gap and the moments in a hybrid functional", "method": {"name": "a hybrid functional, starting from the crystal as relaxed in r²SCAN", "program": "dft", "settings": {"hybrid": "PBE0"}, "run_in": "PBE0", "as_run": ["The DFT code calculated the crystal as relaxed in r²SCAN, with no atom moved, in PBE0, which has 25% exact exchange at every range, with the rest of exchange and correlation from PBE."], "in_general": "Bands and any moments are made self-consistent in the hybrid from the ground state's magnetic order, with atoms held and without spin–orbit coupling. The less a crystal screens, the more exact exchange it needs. In our tests against 125 nonmagnetic solids' measured gaps, HSE06 was mostly nearer where PBE0 gave under 5 eV, which averaged 0.5 too wide. PBE0 was nearer above. Beyond 6.5 eV both fell short. The DFT code gives the levels and the moments, and our own scripts find the band edges among them.", "caveats": ["This is the tetragonal Cd₃P₂, of the Zn₃P₂ type. It has also been described as cubic."]}, "notes": ["The DFT code calculated the crystal as relaxed in r²SCAN, with no atom moved, in PBE0, which has 25% exact exchange at every range, with the rest of exchange and correlation from PBE."], "structure": {"origin_choice": 2, "cell": {"a": 8.788, "c": 12.341}, "sites": [["Cd", "8g", 0.25, 0.0398, 0.1325], ["Cd", "8g", 0.25, 0.5068, 0.3998], ["Cd", "8g", 0.25, 0.5355, 0.8511], ["P", "4c", 0.75, 0.25, 0.0073], ["P", "4d", 0.25, 0.25, 0.4906], ["P", "8f", 0.0075, 0.9925, 0.25]], "relaxed_in": "r²SCAN", "starting_structure": "a calculated one from the Materials Project"}, "values": {"band_gap_by_PBE0_in_eV": 1.27}, "notes_on_the_results": {"notes": ["Band gap (PBE0): 1.27 eV, direct, at Γ. r²SCAN's own gap is 0.38 eV, and direct."]}, "run_times": {"this_calculation": ["PBE0 single point (40 atoms, 8 k-points): 38 s on 32 vCPUs (Intel Xeon).", "PBE0 single point with band energies (40 atoms, 8 k-points, bands at 2 k-points): 48 s on 32 vCPUs (AMD EPYC).", "Together these used 46 vCPU-minutes."]}}